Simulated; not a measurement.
{"formula": "Cu5ZnP", "space_group": "P4/mmm", "property": "relaxed structure and formation energy", "method": {"name": "r²SCAN", "program": "dft", "known_error": "On alloys and other crystals with few anions or none in our tests, it missed measured formation enthalpies by 0.05 eV per atom and volumes by 1.5% on average. Its competing phases and elements may have used any of our builds. Put on one zero, their energies agreed within 0.13 meV per atom in nine of ten, but about one magnetic run in fifty ended in another state."}, "notes": ["A learned potential took the relaxation's first steps, and DFT finished it. No distortion of lower symmetry was looked for, except any that an order of spins or orbitals brings, so the crystal may be unstable against one.", "The hull is built from a list of measured and predicted phases of these elements, in the same method. Most of those were relaxed by a learned potential and then loosely by DFT, which in a few left the potential's cell as it was.", "In our tests the cohesive energies of 22 transition metals missed by 0.4 eV per atom on average, and a compound carries its elements' errors in proportion.", "The states at the Fermi level are averaged over about 0.1 eV.", "A label such as Cu1 counts that element's sites, in the structure's order.", "The formation energy is relative to fcc Cu, hcp Zn and black P (measured enthalpies usually start from red P or else from white P, which lies higher).", "Our list of phases has no other structure of this formula, so none was compared."], "structure": {"cell": {"a": 3.783, "c": 6.147}, "sites": [["Cu", "1a", 0, 0, 0], ["Cu", "4i", 0, 0.5, 0.281], ["Zn", "1c", 0.5, 0.5, 0], ["P", "1b", 0, 0, 0.5]], "relaxed_in": "r²SCAN", "before_relaxation": {"source": "a calculated one from the Alexandria database", "space_group": "P4/mmm", "cell": {"a": 3.846, "c": 6.166}, "sites": [["Cu", "1a", 0, 0, 0], ["Cu", "4i", 0, 0.5, 0.2831], ["Zn", "1c", 0.5, 0.5, 0], ["P", "1b", 0, 0, 0.5]]}}, "values": {"formation_energy_eV_per_atom": -0.055, "energy_above_hull_meV_per_atom": 41, "cohesive_energy_eV_per_atom": 3.53, "band_gap_eV": 0.0, "states_at_fermi_level_per_eV_per_atom": 0.33, "unenhanced_sommerfeld_coefficient_mJ_per_K2_per_mol_of_atoms": 0.78, "density_g_per_cm3": 7.81, "volume_Å3_per_atom": 12.57, "magnetic_order": "none", "dimensions_of_bonding": 3, "is_polar": false, "nearest_neighbours_Å": {"Cu–P": 2.32, "Cu–Cu": 2.56, "Cu–Zn": 2.56}, "neighbours": {"Cu1": "8 Cu at 2.56 Å and 4 Zn at 2.68 Å", "Cu2": "2 P at 2.32 Å (109° apart), 7 Cu (2 at 2.56, 4 at 2.68 and 1 at 2.69 Å) and 2 Zn at 2.56 Å", "Zn": "12 Cu (8 at 2.56 and 4 at 2.68 Å) [cuboctahedron]", "P": "8 Cu at 2.32 Å [PCu₈ cube]"}, "shortest_distances_of_other_pairs_Å": {"Zn–Zn": 3.78}, "lowest_mixture_of_other_formulas": [{"formula": "Cu3Zn", "space_group": "Pm-3m", "share_of_atoms": 0.571, "formation_energy_eV_per_atom": -0.076, "structure_is_by_analogy": true}, {"formula": "Cu2P", "space_group": "Fm-3m", "share_of_atoms": 0.429, "formation_energy_eV_per_atom": -0.123, "structure_is_from": "Alexandria"}], "energy_above_that_mixture_meV_per_atom": 41}, "notes_on_the_results": {"notes": ["The relaxed crystal is itself among the listed phases, one from Alexandria.", "No lower state came from starting with parallel spins."]}, "run_times": {"relaxation_and_ground_state": ["The learned potential PET-MAD, first guess at the structure, which DFT may not use (7 atoms): 10 s on 4 vCPUs (Intel Xeon).", "r²SCAN single point, 5 runs (7 atoms): from 7 s (384 k-points, light settings) to 12 s (968 k-points) on 4 vCPUs (AMD EPYC), summing to 49 s.", "r²SCAN relaxation (7 atoms, 392 k-points, 9 steps): 17 s on 4 vCPUs (AMD EPYC).", "r²SCAN relaxation (7 atoms, 968 k-points, 5 steps): 8 s on 16 vCPUs (AMD EPYC).", "r²SCAN single point with band energies (7 atoms, 512 k-points, bands at 233 k-points): 19 s on 4 vCPUs (AMD EPYC).", "Together these used 8.5 vCPU-minutes."]}}